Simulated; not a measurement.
{"formula": "Ni2MnSe4", "space_group": "C2/m", "property": "relaxed structure and formation energy", "method": {"name": "r²SCAN", "program": "dft", "known_error": "On magnetic metals in our tests, it missed measured formation enthalpies by 0.08 eV per atom and volumes by 2% on average. Its competing phases and elements may have used any of our builds. Put on one zero, their energies agreed within 0.13 meV per atom in nine of ten, but about one magnetic run in fifty ended in another state."}, "notes": ["A learned potential took the relaxation's first steps, and DFT finished it. No distortion of lower symmetry was looked for, except any that an order of spins or orbitals brings, so the crystal may be unstable against one.", "The hull is built from a list of measured and predicted phases of these elements, in the same method. Most of those were relaxed by a learned potential and then loosely by DFT, which in a few left the potential's cell as it was.", "In our tests the cohesive energies of 22 transition metals missed by 0.4 eV per atom on average, and a compound carries its elements' errors in proportion.", "The states at the Fermi level are averaged over about 0.1 eV.", "A label such as Se1 counts that element's sites, in the structure's order.", "Our list of phases has no other structure of this formula, so none was compared.", "Without a U, r²SCAN can turn an insulating sulfide or selenide with moments into a metal, as r²SCAN did GaV₄S₈ in our tests, though most such metals had no gap in HSE06 either.", "r²SCAN can give a metal moments that are too large, or that the real one lacks, and can choose the wrong order."], "caution": "Some of these results are doubtful; see the notes after them.", "values": {"formation_energy_eV_per_atom": -0.465, "energy_above_hull_meV_per_atom": 57, "cohesive_energy_eV_per_atom": 3.7, "band_gap_eV": 0.0, "states_at_fermi_level_per_eV_per_atom": 0.49, "unenhanced_sommerfeld_coefficient_mJ_per_K2_per_mol_of_atoms": 1.15, "density_g_per_cm3": 6.34, "volume_Å3_per_atom": 18.27, "magnetic_order": "antiferromagnetic", "kind_of_order_is_decided_in_this_method": false, "net_moment_μB_per_formula_unit": 0.0, "dimensions_of_bonding": 3, "is_polar": false, "nearest_neighbours_Å": {"Ni–Se": 2.4, "Mn–Se": 2.56}, "neighbours": {"Ni": "6 Se at 2.40 to 2.54 Å and 1 Mn at 2.92 Å [NiSe₆ octahedron, angles 81 to 97°]", "Mn": "6 Se (2 at 2.56 and 4 at 2.59 Å) and 2 Ni at 2.92 Å [MnSe₆ octahedron]", "Se1": "3 Ni (2 at 2.40 and 1 at 2.44 Å) and 1 Mn at 2.56 Å", "Se2": "3 Ni (1 at 2.50 and 2 at 2.54 Å) and 2 Mn at 2.59 Å"}, "shortest_distances_of_other_pairs_Å": {"Ni–Ni": 3.42, "Mn–Mn": 3.61}, "lowest_mixture_of_other_formulas": [{"formula": "Ni3Se4", "space_group": "Fd-3m", "share_of_atoms": 0.5, "formation_energy_eV_per_atom": -0.368, "structure_is_from": "the Materials Project"}, {"formula": "MnSe", "space_group": "F-43m", "share_of_atoms": 0.286, "formation_energy_eV_per_atom": -0.94, "structure_is_from": "the Materials Project"}, {"formula": "NiSe2", "space_group": "Pa-3", "share_of_atoms": 0.214, "formation_energy_eV_per_atom": -0.325, "structure_is_from": "the Materials Project"}], "energy_above_that_mixture_meV_per_atom": 57}, "structure": {"cell": {"a": 12.872, "b": 3.608, "c": 6.269, "beta": 118.52}, "sites": [["Ni", "4i", 0.258, 0, 0.2767], ["Mn", "2a", 0, 0, 0], ["Se", "4i", 0.129, 0, 0.462], ["Se", "4i", 0.3624, 0, 0.0269]], "relaxed_in": "r²SCAN", "before_relaxation": {"source": "a calculated one from the Alexandria database", "space_group": "C2/m", "cell": {"a": 12.332, "b": 3.631, "c": 6.265, "beta": 119.21}, "sites": [["Ni", "4i", 0.2595, 0, 0.2848], ["Mn", "2a", 0, 0, 0], ["Se", "4i", 0.1217, 0, 0.457], ["Se", "4i", 0.365, 0, 0.0286]]}}, "notes_on_the_results": {"notes": ["Through its 6 Se, Ni shares a face with 1 Mn, edges with 6 Ni, and corners with 6 Mn. Through its 6 Se, Mn shares faces with 2 Ni, edges with 2 Mn, and corners with 12 Ni.", "The formation energy is relative to ferromagnetic fcc Ni, antiferromagnetic δ-Mn (lower in r²SCAN than its usual form) and trigonal Se.", "The MnSe in the mixture lies 40 meV per atom below its usual form, which is in space group Fm-3m (COD 1541251).", "The relaxed crystal is itself among the listed phases, one built by analogy.", "The magnetic order is undecided, since the lowest states are too close to rank with confidence."]}, "run_times": {"relaxation_and_ground_state": ["The learned potential PET-OMat, first guess at the structure, which DFT may not use (7 atoms): 6 s on 4 vCPUs (AMD EPYC).", "r²SCAN single point (7 atoms, 96 k-points, spin-polarised): 2.7 min on 4 vCPUs (AMD EPYC).", "r²SCAN relaxation, 3 runs (spin-polarised): from 13 s (7 atoms, 324 k-points, 7 steps) to 28 s (14 atoms, 180 k-points, 5 steps) on 16 vCPUs (AMD EPYC), summing to 68 s.", "r²SCAN single point, 19 runs (spin-polarised): from 8 s (7 atoms, 432 k-points, light settings) to 28 s (14 atoms, 384 k-points) on 16 vCPUs (AMD EPYC), summing to 4.2 min.", "r²SCAN single point with band energies (14 atoms, 384 k-points, bands at 225 k-points, spin-polarised): 61 s on 16 vCPUs (AMD EPYC).", "Together these used 1.9 vCPU-hours."]}}